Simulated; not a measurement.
{"formula": "NiMnI4", "space_group": "R-3m", "property": "effective masses", "method": {"name": "r²SCAN+U+rVV10 without spin–orbit coupling or phonons, as the bare bands' conductivity masses, averaged over each edge's carriers at 300 K", "program": "The DFT code and BoltzTraP2 26.3.1", "known_error": "We have no test on magnets, whose masses depend strongly on the functional and the U."}, "notes": ["A carrier's mass is the harmonic mean over directions.", "The distance to the next band is the least at one k-point, among the states within 0.1 eV of the edge.", "A density-of-states mass is that of one band with both spins which would hold as many carriers.", "Spin–orbit coupling on its heavy atoms can change the masses markedly.", "Spin–orbit coupling splits a degenerate valence top, and can make the holes' density-of-states mass lighter.", "The moments are held in their order, which a real crystal may have lost at 300 K. Another order, even of nearly the same energy, can halve or double a heavy mass.", "Values are capped at 50 mₑ. A heavier mass is only rough, and the interpolation's noise can make it far too light.", "These masses can depend strongly on the U, and with the same U two codes differed by a quarter in one of our tests. Real carriers in such a crystal may hop as small polarons, which are left out.", "Coordinates of k are in the reciprocal axes of the conventional cell.", "The remaining notes are on the crystal's structure and ground state.", "In our tests on five chlorides and bromides, the gap in r²SCAN with a U was up to 1.5 eV too narrow.", "With spin–orbit coupling a gap in r²SCAN+U+rVV10 is usually too narrow, so it needn't be nearer the real one than the gap without.", "r²SCAN+U+rVV10 can choose the wrong magnetic order, or give one to a crystal that really has none."], "structure": {"cell": {"a": 4.037, "c": 40.58}, "sites": [["Ni", "3a", 0, 0, 0], ["Mn", "3b", 0, 0, 0.5], ["I", "6c", 0, 0, 0.2088], ["I", "6c", 0, 0, 0.3709]], "relaxed_in": "r²SCAN+U+rVV10 (U = 2.4 eV on Ni and 1.7 eV on Mn)", "starting_structure": "a calculated one, made by putting other elements into a structure from the Materials Project or the Crystallography Open Database and relaxing it with the learned potential PET-OMat"}, "values": {"electron_mass_mₑ": 2.5, "electron_masses_by_direction_mₑ": {"in the ab plane": 1.7, "along c": 23}, "electron_density_of_states_mass_mₑ": 5.6, "effective_density_of_conduction_states_at_300_K_per_cm3": 3.3e+20, "conduction_bottom_at": "near k = (0.24, 0.24, 0)", "distance_to_the_next_conduction_band_of_its_spin_eV": 0.07, "distance_to_the_conduction_bottom_of_the_other_spin_eV": 1.07, "hole_mass_mₑ": 1.6, "hole_masses_by_direction_mₑ": {"in the ab plane": 1.1, "along c": "over 50"}, "hole_density_of_states_mass_mₑ": 2.3, "effective_density_of_valence_states_at_300_K_per_cm3": 8.6e+19, "valence_top_at": "zone-boundary point k = (0, 0, 1.5)", "distance_to_the_next_valence_band_of_its_spin_eV": 0.0, "distance_to_the_valence_top_of_the_other_spin_eV": 0.31}, "ground_state": {"method": "r²SCAN+U+rVV10", "program": "dft", "energy_above_hull_meV_per_atom": 9, "magnetic_order": "ferrimagnetic"}, "notes_on_the_results": {"notes": ["Holes, whose edge lies at the zone-boundary point k = (0, 0, 1.5): 1.08 mₑ in the ab plane and 170 along c, with a harmonic mean of 1.61. Their density-of-states mass, that of one band with both spins which would hold as many carriers as all their valleys do, is 2.27 mₑ. Two bands of one spin meet at the edge, to within 5 meV. The other spin's edge lies about 0.31 eV lower."]}, "run_times": {"this_property": ["r²SCAN+U+rVV10 single point with band energies, 6 runs (6 atoms, 242 k-points, spin-polarised): from 11 s (bands at 33 k-points) to 41 s (bands at 320 k-points) on 16 vCPUs (Intel Xeon), summing to 2.3 min.", "r²SCAN+U+rVV10 single point with band energies (6 atoms, 242 k-points, bands at 2 k-points, spin-polarised): 25 s on 4 vCPUs (Intel Xeon).", "BoltzTraP2, band interpolation and Boltzmann transport (6 atoms, 9 bands, 619 irreducible k-points): 16 s on 4 vCPUs (AMD EPYC).", "Together these used 40 vCPU-minutes."]}}